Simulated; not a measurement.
{"formula": "La2VN2", "space_group": "C2/m", "property": "electric field gradients and quadrupole couplings", "method": {"name": "r²SCAN", "program": "dft", "known_error": "In our tests on 74 crystals, none a known magnet or with a U, 83 quadrupole couplings lay typically 10% from the measured ones, but small ones can be far off, and in four salts with nearly degenerate d orbitals Fe's Mössbauer splittings were mostly 1.6 to 3 times too large."}, "notes": ["The gradients are for atoms at rest. Vzz is the tensor's principal value of largest size. A coupling is the size of eQVzz/h, for the isotope's tabulated quadrupole moment Q (Stone, IAEA, INDC(NDS)-0833, 2021). A site's number counts its element's sites in the structure's order.", "The gradients are those of the magnetic state, whose order, uneven filling of the orbitals or slight distortion can give a site a gradient or an asymmetry that the structure's symmetry forbids. Where it makes a site's atoms differ, the largest is given. An NQR line leaves out the hyperfine field of that order, which would split it."], "caution": "Some of these results are doubtful; see the notes after them.", "values": {"sites": {"La1": {"Vzz_1e21_V_per_m2": 14.3, "asymmetry": 0.56, "isotope": "139La", "quadrupole_coupling_size_MHz": 71.2, "highest_NQR_line_MHz": 14.8}, "La2": {"Vzz_1e21_V_per_m2": 12.8, "asymmetry": 0.06, "isotope": "139La", "quadrupole_coupling_size_MHz": 63.9, "highest_NQR_line_MHz": 13.7}, "V": {"Vzz_1e21_V_per_m2": -10.6, "asymmetry": 1.0, "isotope": "51V", "quadrupole_coupling_size_MHz": 13.3, "highest_NQR_line_MHz": 2.55}, "N1": {"Vzz_1e21_V_per_m2": -2.06, "asymmetry": 0.47, "isotope": "14N", "quadrupole_coupling_size_MHz": 1.02, "highest_NQR_line_MHz": 0.882}, "N2": {"Vzz_1e21_V_per_m2": 2.5, "asymmetry": 0.31, "isotope": "14N", "quadrupole_coupling_size_MHz": 1.24, "highest_NQR_line_MHz": 1.02}}}, "structure": {"cell": {"a": 11.24, "b": 5.416, "c": 6.717, "beta": 120.24}, "sites": [["La", "4i", 0.0395, 0, 0.2928], ["La", "4i", 0.3191, 0, 0.8707], ["V", "4i", 0.3647, 0, 0.3726], ["N", "4i", 0.1879, 0, 0.1112], ["N", "4i", 0.4963, 0, 0.7075]], "relaxed_in": "r²SCAN", "starting_structure": "a calculated one from the Alexandria database"}, "ground_state": {"method": "r²SCAN", "program": "dft", "energy_above_hull_meV_per_atom": 55, "magnetic_order": "antiferromagnetic", "kind_of_order_is_decided_in_this_method": false}, "notes_on_the_results": {"notes": ["By Löwdin's projections, V's d orbitals hold 3.72 electrons, and dxy + dx²−y² − (dxz + dyz)/2 − dz² is +0.24, with z along the axis of Vzz. These counts move charge from anions to cations, so they compare only between sites with like neighbours, and to about 0.03 electron. A positive imbalance makes Vzz more positive, but uneven p orbitals, which aren't counted, often outweigh it.", "At La1, La2, N1 and N2, a coarser mesh of k-points may change the gradient by up to a quarter, or by 0.04 × 10²¹ V/m² where it is small.", "Where the asymmetry is near 1, Vzz's sign and axis say little.", "The remaining notes are on the crystal's structure and ground state.", "The magnetic order is undecided, since the lowest states are too close to rank with confidence. DFT often gives a metal weak moments that the real one lacks, so this one's may not be real."]}, "run_times": {"this_property": ["r²SCAN single point with electric field gradients, 2 runs (20 atoms, spin-polarised): 67 s (288 k-points) and 1.7 min (540 k-points) on 16 vCPUs (AMD EPYC).", "r²SCAN single point (20 atoms, 288 k-points, spin-polarised): 86 s on 16 vCPUs (AMD EPYC).", "Together these used 68 vCPU-minutes."]}}